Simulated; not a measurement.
{"formula": "TiV2O6", "space_group": "Cm", "property": "spontaneous polarisation and its reversal", "method": {"name": "r²SCAN+U (U = 1.4 eV on Ti and 1 eV on V), with a search for a non-polar structure from which the Berry phase could be followed, at 0 K", "program": "The DFT code, with our own scripts for that search", "known_error": "The error of these figures isn't known, since our tests against measurement counted no such run."}, "notes": ["Those differ slightly, which adds to the error of any difference between the runs, and can by itself fail a check.", "The remaining notes are on the crystal's structure and ground state.", "r²SCAN+U can choose the wrong magnetic order, or give one to a crystal that really has none.", "A U can give moments to a compound with one d electron that really has none, as it does the metal SrVO₃, and VO₂, whose ions really pair."], "caution": "Some of these results are doubtful; see the notes after them.", "values": {"spontaneous_polarisation_μC_per_cm2": null, "switching_barrier_upper_bound_meV_per_atom": null, "polar_well_depth_upper_bound_meV_per_atom": null, "ideal_switching_field_upper_bound_MV_per_cm": null}, "structure": {"cell": {"a": 9.202, "b": 3.829, "c": 5.902, "beta": 108.9}, "sites": [["Ti", "2a", 0, 0, 0], ["V", "2a", 0.077, 0, 0.5767], ["V", "2a", 0.726, 0, 0.3418], ["O", "2a", 0.176, 0, 0.8713], ["O", "2a", 0.1883, 0, 0.3442], ["O", "2a", 0.5487, 0, 0.0601], ["O", "2a", 0.59, 0, 0.5251], ["O", "2a", 0.8877, 0, 0.2372], ["O", "2a", 0.8936, 0, 0.6829]], "relaxed_in": "r²SCAN+U (U = 1.4 eV on Ti and 1 eV on V)", "starting_structure": "a calculated one from the Alexandria database"}, "ground_state": {"method": "r²SCAN+U", "program": "dft", "energy_above_hull_meV_per_atom": 91, "magnetic_order": "antiferromagnetic", "kind_of_order_is_decided_in_this_method": false}, "notes_on_the_results": {"notes": ["No polarisation or barrier is given. The reference is a non-polar structure halfway to the reversed crystal, but a point on the way to it couldn't be calculated. Each atom is taken straight to a nearby place of its kind in the reversed copy, so routes on which a group turns far, and most on which layers slide, aren't tried.", "Relaxed with its symmetry held, the reference has space group C2/m, and came out 68.7 meV per atom above the crystal.", "With its own axes and origin, it has a = 9.575 Å, b = 3.575 Å, c = 6.279 Å and beta = 117.25°, with Ti at 2a (0, 0, 0), V at 4i (0.184, 0, 0.6335), O at 4i (0.0282, 0, 0.7135), O at 4i (0.2637, 0, 0.3844) and O at 4i (0.3655, 0, 0.9115).", "The calculations for this reference didn't settle, so no depth is given for the polar well.", "With a U this crystal's electrons have several states, which weren't searched again in the reference. That could therefore lie lower, so its energy, the well's depth and the field aren't given as values. Where a reference slides back into the crystal, it is relaxed again from a symmetric filling of the orbitals, which can leave it tens of meV per atom too high."]}, "run_times": {"this_property": ["r²SCAN+U relaxation, 5 runs (18 atoms, spin-polarised): from 11 s (48 k-points, 2 steps) to 95 s (48 k-points, 15 steps) on 16 vCPUs (AMD EPYC), summing to 3.5 min.", "r²SCAN+U single point, 3 runs (18 atoms, 210 k-points, spin-polarised): 27 to 93 s each on 16 vCPUs (AMD EPYC), summing to 2.5 min.", "r²SCAN+U relaxation (18 atoms, 48 k-points, spin-polarised, 29 steps): 8.6 min on 16 vCPUs (AMD EPYC).", "r²SCAN+U single point with band energies, 2 runs (18 atoms, 210 k-points, spin-polarised): 83 s (bands at 14 k-points) and 2.2 min (bands at 371 k-points) on 16 vCPUs (AMD EPYC).", "r²SCAN+U single point with Berry-phase polarisation, 3 runs (18 atoms, 150 k-points, spin-polarised): 2.4 to 2.9 min each on 16 vCPUs (AMD EPYC), summing to 7.9 min.", "r²SCAN+U single point with Berry-phase polarisation, with its SCF unconverged, 2 runs (18 atoms, 150 k-points, spin-polarised): 2.4 to 4.4 min each on 16 vCPUs (AMD EPYC).", "Together these used 8.7 vCPU-hours."]}}